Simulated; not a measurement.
{"formula": "NaNdO2", "space_group": "I4_1/amd", "property": "band gap under pressure", "method": {"name": "r²SCAN, from cells of slightly less and more volume with the shape and atoms relaxed, at 0 K", "program": "our DFT code", "known_error": "In our tests of r²SCAN on nine mostly stiff crystals without moments, the gap's dE/d ln V was on average 1.0 eV from the measured one and its dE/dP 7 meV per GPa, though a soft crystal's error per GPa can be many times that; none of those tests used our PAW files with 4f in the core."}, "notes": ["With 4f held in the core, the band edges are those of the other electrons, and the real crystal may have a 4f level between them.", "The remaining notes are on the crystal's structure and ground state.", "Nd is calculated as trivalent, with its 4f electrons held in the core, so their moment and levels are left out. Its PAW file is pslibrary's, regenerated with an added f projector that was set by agreement with VASP.", "The gap in r²SCAN is usually too narrow, but the 4f levels that are left out, above all Pr's and Tb's, can really lie inside a wide gap, and make the real one narrower still."], "caution": "The crystal's structure or ground state is in some doubt; see the notes after the results.", "structure": {"origin_choice": 2, "cell": {"a": 4.748, "c": 10.958}, "sites": [["Na", "4a", 0, 0.75, 0.125], ["Nd", "4b", 0, 0.25, 0.375], ["O", "8e", 0, 0.25, 0.1552]], "relaxed_in": "r²SCAN", "starting_structure": "a calculated one from the Materials Project"}, "values": {"gap_slope_with_pressure_meV_per_GPa": 96.7, "gap_slope_with_log_volume_eV": -7.81, "least_direct_gap_slope_with_log_volume_eV": -7.68, "hydrostatic_bulk_modulus_GPa": 80.7}, "ground_state": {"method": "r²SCAN", "program": "our DFT code", "energy_above_hull_meV_per_atom": 0, "band_gap_eV": 4.04, "magnetic_order_without_4f_moments": "none"}, "notes_on_the_results": {"notes": ["With 2% less and more volume (steps of 0.02 in ln V), and the shape and atoms relaxed, the pressure changes by +1.64 and −1.59 GPa, which is a bulk modulus of 80.7 GPa. Each 1% of volume changes a by 0.09% and c by 0.81%.", "The r²SCAN gap changes by +161 meV when squeezed and by −151 meV when stretched, so dE/d ln V is −7.81 eV and dE/dP is 96.7 meV per GPa.", "The least direct gap changes by +159 meV when squeezed and by −149 meV when stretched, so its dE/d ln V is −7.68 eV and its dE/dP is 95.1 meV per GPa.", "The remaining notes are on the crystal's structure and ground state.", "Learned potentials relaxed some other structures of this formula and put them higher, and DFT didn't calculate them, so one may still be lower."]}, "run_times": {"this_property": ["Our DFT code, r²SCAN relaxation in a fixed cell, 5 runs (8 atoms, 400 k-points): from 10 s (1 step) to 16 s (3 steps) on 4 vCPUs (AMD EPYC), summing to 64 s.", "Our DFT code, r²SCAN single point with band energies, 3 runs (8 atoms, 75 k-points): from 7 s (bands at 40 k-points) to 7 s (bands at 39 k-points) on 4 vCPUs (AMD EPYC), summing to 21 s.", "Together these used 5.7 vCPU-minutes."]}}